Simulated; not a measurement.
{"formula": "CsRb2CrO4", "space_group": "I-42m", "property": "refractive index and optical absorption", "method": {"name": "r²SCAN+U by independent particles, moved to HSE06's gap, without excitons, local fields, phonons or spin–orbit coupling", "program": "dft", "known_error": "We have no test on magnets, and in our tests on 54 other crystals with direct gaps over 1.2 eV, it missed the refractive index measured below the gap by 3% on average."}, "notes": ["HSE06 can hold up moments and open a false gap in a compound that is really a metal, as many with one d electron or a mixed valence are.", "The onsets share the error of HSE06's gap. In our tests on 44 magnetic insulators of 3d metals, HSE06 missed the measured gap, mostly an edge of absorption, by 0.7 eV on average, and was usually too wide.", "Coordinates of k are in the reciprocal axes of the conventional cell.", "The remaining notes are on the crystal's structure and ground state.", "r²SCAN+U can choose the wrong magnetic order, or give one to a crystal that really has none."], "caution": "Some of these results are doubtful; see the notes after them.", "values": {"refractive_index_at_long_wavelengths": 1.73, "electronic_permittivity": 2.98, "refractive_index_at_589_nm": 1.76, "refractive_index_at_589_nm_by_polarisation": {"across c": 1.77, "along c": 1.76}, "birefringence_at_long_wavelengths": 0.011, "birefringence_at_589_nm": 0.014, "abbe_number": null, "onset_of_direct_absorption_at_1_per_μm_eV": 2.57, "onset_above_band_gap_eV": 0.25, "onset_of_direct_absorption_at_10_per_μm_eV": 4.92, "direct_absorption_at_589_nm_per_μm": 0, "efficiency_of_an_ideal_solar_cell_0.5_μm_thick_by_direct_absorption_percent": 2.6}, "structure": {"cell": {"a": 6.694, "c": 7.659}, "sites": [["Cs", "2a", 0, 0, 0], ["Rb", "4d", 0, 0.5, 0.25], ["Cr", "2b", 0, 0, 0.5], ["O", "8i", 0.1515, 0.1515, 0.3792]], "relaxed_in": "r²SCAN+U (U = 1 eV on Cr)", "starting_structure": "a calculated one from the Alexandria database"}, "ground_state": {"method": "r²SCAN+U", "program": "dft", "energy_above_hull_meV_per_atom": 46, "magnetic_order": "ferromagnetic", "kind_of_order_is_decided_in_this_method": false}, "notes_on_the_results": {"notes": ["Every transition is moved up by 1.77 eV, which makes the least direct gap 2.57 eV, as in HSE06. The band gap in HSE06 is 2.33 eV, and without phonons nothing is absorbed between the two.", "The transition across r²SCAN+U's least direct gap, at the zone-boundary point k = (0, 0, 1), is forbidden or nearly so: its Kane energy 2|p|²/m is under 0.01 eV. No transition at that point up to 3.0 eV higher has a mean Kane energy of 1 eV.", "Some polarisation reaches 1 per μm at 2.57 eV, but from 2.72 to 3.97 eV none does, and only at 4.03 eV do they all. By axis, it is first reached at 2.57 eV across c and 3.97 eV along c. In between, the strongest absorption falls back to 0.00 per μm, at 2.92 eV.", "Up to 10 eV, the mean ε₂, smoothed by 0.1 eV, has 6 peaks, of which the lowest in energy and the most prominent are 0.53 at 4.3 eV, 1.9 at 5.0 eV, 4.2 at 8.5 eV and 4.0 at 9.3 eV.", "The mean index rises by 0.0773 from 656 to 486 nm, for an Abbe number of 9.9, which doesn't count, since the crystal absorbs at or near those wavelengths.", "Sunlight (AM1.5G) offers 8.5 mA/cm² above the band gap of 2.33 eV, of which a film 500 nm thick on a mirror, with no reflection at its front, absorbs 1.4 by direct transitions. With only the radiative loss of a perfect absorber with that gap, a film's efficiency would be 2.6%. That is as uncertain as the absorption near the edge.", "The shift exceeds the gap that it corrects, so the strength of the absorption near the edge is uncertain. Where that absorption is strong, the index is uncertain too, even at long wavelengths. In a magnet one shift for all transitions is crude, and those within an ion's own shell, which colour many such crystals, are missing.", "A weaker band lies below the main absorption, and the onset at 1 per μm may be either's.", "The remaining notes are on the crystal's structure and ground state.", "The magnetic order is undecided, since the lowest states are too close to rank with confidence.", "The gap depends on the order: in r²SCAN+U and on the same k-points, another state, with opposed spins and no net moment, has a gap that is 0.09 eV wider.", "In our tests on oxides of tetravalent or pentavalent Cr, so narrow a gap in r²SCAN with a U was typically a quarter of HSE06's. So it may be several times too narrow, though the only one that we could set against measurement was too wide."]}, "run_times": {"this_property": ["HSE06 single point with band energies (8 atoms, 45 k-points, bands at 5 k-points, spin-polarised): 28 s on 16 vCPUs (Intel Xeon).", "r²SCAN+U single point with independent-particle optics (8 atoms, 6×6×6 k-mesh, 71 bands, k·p interpolation between the k-points, spin-polarised): 73 s on 4 vCPUs (Intel Xeon).", "r²SCAN+U single point with independent-particle optics (8 atoms, 6×6×6 k-mesh, 1 k-point for the optics, 18 empty bands, spin-polarised): 46 s on 4 vCPUs (Intel Xeon).", "Together these used 15 vCPU-minutes."]}}